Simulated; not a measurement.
{"material": "amorphous As₃₉Se₄₈Te₁₃", "family": "infrared chalcogenide glasses", "design": {"base": "Se", "second": "As", "second_percent": 39, "third": "Te", "third_percent": 13, "fourth": null, "fourth_percent": 0}, "nominal_atomic_percent": {"As": 39.0, "Se": 48.0, "Te": 13.0}, "method": "One cell of this glass, which learned potentials quenched from the melt and DFT then relaxed. One cell's values scatter about the glass's. The melts were cooled under a load, which was chosen to bring six trial glasses near their measured densities. So fast a quench leaves more disorder than a real glass has, and the composition may really crystallise or unmix. VASP then calculated the cells in r²SCAN+rVV10 at one k-point, without spin. A cell counts as relaxed if no force is over 0.15 eV/Å. A learned potential proposes how the ions follow a strain or a field, and directions in which it slides are pinned. That can leave one cell's modulus a fifth too high. The moduli are Voigt's averages, an upper bound. Neighbours are counted within 0.4 Å of the sum of their covalent radii but not across four-membered rings, and their means are over the atoms. The mean bond length averages each kind of bond's median. The formation energy is from the elements' crystals and molecules, whose runs had their own cutoff and k-meshes, with no correction. The electrons' responses are plain r²SCAN's. The spectrum is of independent electrons on a finer mesh, with the empty bands raised by HSE06's shift. Tauc's line is fitted where α is 100,000 to 400,000 per cm. The index is at 1550 nm, from that spectrum alone. The index leaves out the defects' absorption, below the Tauc gap or under 0.25 eV in r²SCAN. A nearly gapless cell's index can be a fifth from the others'.", "check_against_measurements": {"summary": "Against measurements on chalcogenide films and glasses, this method's mean error, and its root-mean-square error in a change, were: density 3% low and 4% (32 cases, and 1 with no value); Young's modulus 14% low and 20% (32 cases); index 7% high and 11% (18 cases); dielectric constant κ 4% high and 24% (8 cases, and 2 with no value); Tauc gap 22% low and 29% (27 cases). Over amorphous materials of all sorts, they were 1% high and 2% for 50 bond lengths, and 1% high and 13% for 53 coordination numbers. Between like materials the Tauc gap did no better than predicting no change. There were too few cases to judge dielectric constant κ. No formation energy or thermal conductivity was compared.", "properties": {"density": {"bar": "met", "least_change_taken_as_resolved": "10%"}, "Young's modulus": {"bar": "missed, with an error in a change of 20%, against a bar of 13% and 44% for predicting no change", "least_change_taken_as_resolved": "22%"}, "refractive index": {"bar": "missed, with an error in a change of 11%, against a bar of 3.5% and 22% for predicting no change", "least_change_taken_as_resolved": "13%"}, "mean bond length": {"bar": "missed, with an error in a change of 2.7% among films, against a bar of 2% and 22% for predicting no change", "least_change_taken_as_resolved": "4%"}, "mean coordination number": {"bar": "missed, with an error in a change of 13% (15% among films), against a bar of 10% and 69% for predicting no change", "least_change_taken_as_resolved": "17%"}}, "failed": {"Tauc gap, between like materials": "an error in a change of 29%, against a bar of 9% and 24% for predicting no change"}}, "atoms_in_the_cell": {"As": 38, "Se": 47, "Te": 13}, "density_g_per_cm3": 4.671, "youngs_modulus_gpa": 15.34, "mean_coordination": 2.388, "mean_bond_length_angstrom": 2.475, "formation_energy_ev_per_atom": -0.007, "static_dielectric_constant": 12.099, "refractive_index": 3.095, "tauc_gap_ev": 1.201, "bulk_modulus_gpa": 14.555, "shear_modulus_gpa": 5.792, "electronic_dielectric_constant": 8.899, "hse06_gap_between_levels_at_gamma_ev": 1.134, "failures": [], "structure_from_the_learned_potential": {"cubic_cell_side_angstrom": 14.291, "positions_angstrom": {"As": [[8.368, 4.532, 7.024], [9.112, 11.301, 1.607], [13.543, 2.468, 8.211], [5.1, 0.633, 7.414], [9.784, 5.561, 12.652], [2.028, 14.007, 1.056], [1.587, 5.014, 0.117], [3.523, 11.953, 6.644], [1.502, 0.928, 11.797], [0.486, 6.369, 8.739], [9.523, 3.196, 2.175], [9.11, 9.982, 4.878], [7.301, 7.28, 9.032], [7.53, 13.388, 10.841], [6.737, 4.439, 11.251], [12.307, 1.805, 11.354], [0.462, 8.062, 1.974], [8.48, 1.077, 6.238], [8.437, 2.056, 13.116], [5.454, 11.089, 12.624], [1.456, 3.574, 5.741], [7.413, 4.372, 4.705], [4.153, 8.718, 0.133], [10.471, 0.091, 1.501], [12.342, 10.412, 6.699], [12.332, 5.368, 1.139], [5.82, 7.478, 3.665], [2.337, 13.242, 8.552], [9.933, 7.543, 11.194], [13.968, 6.956, 5.217], [11.517, 5.506, 7.607], [2.353, 11.631, 1.857], [12.346, 13.083, 0.548], [9.435, 12.455, 7.813], [5.101, 6.366, 14.247], [12.807, 8.907, 11.879], [13.601, 12.209, 11.698], [1.579, 9.862, 8.624]], "Se": [[3.922, 8.521, 2.986], [13.95, 1.643, 13.147], [4.493, 14.13, 3.817], [11.454, 12.944, 12.605], [11.691, 12.748, 7.013], [10.057, 2.854, 6.485], [7.168, 9.369, 7.883], [2.386, 13.344, 13.051], [11.498, 11.058, 1.517], [12.657, 7.521, 8.334], [5.829, 12.669, 6.951], [2.248, 11.518, 10.225], [11.456, 9.655, 4.63], [7.41, 11.005, 11.186], [1.628, 6.861, 6.67], [7.552, 7.828, 11.386], [13.239, 0.455, 9.574], [6.714, 6.402, 1.713], [0.859, 1.366, 4.954], [4.165, 0.127, 9.584], [7.499, 2.903, 0.886], [3.658, 5.019, 1.318], [9.651, 6.508, 6.449], [1.31, 7.385, 14.084], [0.986, 6.125, 3.361], [10.609, 9.197, 12.813], [12.855, 4.843, 5.678], [10.051, 5.525, 1.826], [12.737, 10.596, 10.086], [3.777, 9.741, 7.564], [5.412, 4.267, 9.231], [12.136, 5.22, 12.952], [1.662, 2.866, 8.063], [7.035, 2.026, 4.535], [8.768, 9.128, 2.629], [6.343, 9.827, 0.187], [1.514, 8.008, 10.186], [7.197, 1.481, 8.262], [14.161, 10.405, 13.223], [3.203, 2.345, 12.729], [13.094, 3.813, 10.163], [3.661, 3.169, 4.773], [4.228, 9.144, 11.914], [6.356, 2.173, 11.928], [11.136, 2.224, 0.611], [12.413, 7.728, 1.562], [9.785, 13.52, 9.944]], "Te": [[8.716, 12.489, 3.975], [9.289, 4.212, 10.395], [4.996, 5.277, 5.452], [9.648, 9.875, 8.47], [4.596, 11.629, 3.219], [4.322, 0.898, 1.524], [0.359, 12.383, 3.431], [8.072, 13.747, 13.412], [2.498, 4.653, 11.969], [4.736, 6.731, 9.222], [0.523, 10.695, 5.608], [11.48, 0.223, 3.925], [13.53, 1.989, 3.042]]}}, "structure_relaxed_by_dft": {"cubic_cell_side_angstrom": 14.295, "positions_angstrom": {"As": [[8.341, 4.469, 7.016], [9.067, 11.207, 1.622], [13.437, 2.564, 8.32], [5.193, 0.54, 7.423], [9.751, 5.652, 12.812], [1.581, 13.784, 0.791], [1.635, 4.942, 0.057], [3.799, 11.861, 6.557], [1.456, 1.051, 11.715], [0.419, 6.379, 8.689], [9.438, 3.151, 2.107], [9.309, 9.993, 4.916], [7.309, 7.261, 9.04], [7.512, 13.27, 10.855], [6.575, 4.348, 11.32], [12.242, 1.912, 11.483], [0.583, 8.055, 1.965], [8.464, 1.046, 6.238], [8.473, 1.949, 13.016], [5.43, 11.128, 12.567], [1.474, 3.47, 5.789], [7.371, 4.315, 4.71], [4.03, 8.768, 0.215], [10.437, 0.088, 1.58], [12.538, 10.498, 6.706], [12.389, 5.326, 1.305], [5.879, 7.373, 3.646], [2.398, 13.208, 8.365], [9.993, 7.54, 11.252], [14.097, 6.99, 5.136], [11.559, 5.531, 7.434], [2.448, 11.571, 1.614], [12.287, 13.08, 0.565], [9.561, 12.378, 7.848], [5.06, 6.446, 14.254], [12.828, 8.956, 11.905], [13.614, 12.237, 11.685], [1.701, 9.797, 8.456]], "Se": [[4.123, 8.643, 3.101], [13.982, 1.681, 13.197], [3.799, 14.241, 3.87], [11.443, 12.98, 12.593], [11.812, 12.807, 7.087], [10.05, 2.812, 6.463], [7.323, 9.37, 7.884], [2.392, 13.398, 12.824], [11.452, 10.999, 1.407], [12.652, 7.576, 8.127], [6.045, 12.592, 7.089], [2.216, 11.511, 10.055], [11.673, 9.794, 4.594], [7.472, 10.886, 11.274], [1.696, 6.767, 6.661], [7.603, 7.777, 11.398], [13.066, 0.557, 9.659], [6.769, 6.445, 1.615], [0.65, 1.281, 5.179], [4.131, 0.104, 9.551], [7.518, 3.1, 0.617], [3.677, 5.0, 1.308], [9.6, 6.472, 6.385], [1.298, 7.33, 14.053], [1.206, 6.139, 3.344], [10.614, 9.239, 12.842], [12.886, 4.929, 5.478], [10.157, 5.472, 2.103], [12.729, 10.612, 10.083], [3.933, 9.642, 7.489], [5.432, 4.264, 9.191], [12.085, 5.173, 13.136], [1.558, 2.886, 8.14], [6.962, 1.951, 4.554], [8.825, 9.067, 2.73], [6.111, 10.048, 0.358], [1.49, 8.008, 10.11], [7.22, 1.525, 8.282], [14.188, 10.447, 13.251], [3.217, 2.38, 12.676], [13.035, 3.907, 10.296], [3.822, 2.954, 5.302], [4.164, 9.175, 11.975], [6.351, 2.025, 11.892], [11.116, 2.201, 0.626], [12.512, 7.693, 1.757], [9.781, 13.488, 9.97]], "Te": [[8.763, 12.465, 3.989], [9.199, 4.234, 10.637], [4.97, 5.294, 5.405], [9.818, 9.814, 8.523], [4.784, 12.246, 2.65], [3.254, 1.293, 1.772], [0.455, 12.264, 3.237], [8.026, 13.648, 13.419], [2.598, 4.711, 11.914], [4.746, 6.741, 9.309], [0.689, 10.832, 5.646], [11.533, 0.2, 3.976], [13.606, 1.915, 3.067]]}}, "run_times": ["melt and quench on a learned NEP in LAMMPS, and an anneal on PET-MAD-S 1.6, 6 runs (98 to 102 atoms): 1,443 to 1,815 s each on 4 vCPUs (AMD EPYC).", "r²SCAN+rVV10 relaxation in VASP, 6 runs (98 to 102 atoms): 626 to 2,732 s each on 16 vCPUs (AMD EPYC, Intel Xeon).", "r²SCAN response to a field in VASP, 4 runs (98 to 102 atoms): 1,157 to 2,271 s each on 16 vCPUs (AMD EPYC, Intel Xeon).", "r²SCAN+rVV10 force constants in VASP, 4 runs (98 to 102 atoms): 643 to 824 s each on 16 vCPUs (AMD EPYC).", "r²SCAN+rVV10 elastic constants in VASP, 6 runs (98 to 102 atoms): 636 to 1,210 s each on 16 vCPUs (AMD EPYC, Intel Xeon).", "HSE06 levels in VASP, 4 runs (98 to 102 atoms): 151 to 249 s each on 16 vCPUs (AMD EPYC).", "r²SCAN optical spectrum in VASP, 4 runs (98 to 102 atoms): 483 to 1,073 s each on 16 vCPUs (AMD EPYC, Intel Xeon)."]}